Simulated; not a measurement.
{"subject": "Diffusion of one O adatom on Zn(0001)", "series": ["Adatoms on Zn(0001), in which the adatom changes", "O adatoms on metals' close-packed faces, in which the substrate's metal changes"], "substrate": "The cell has Zn₆₄ and one adatom, in 10.38 × 10.38 Å at 60°, and is 22.8 Å high. It was cut from the hcp crystal (a = 2.594 Å in r²SCAN+rVV10, and r²SCAN+rVV10's c/a of 1.881), with close-packed rows along x, and its lowest 32 atoms are held. The clean slab was relaxed in each semilocal method, also from one random shake, which found nothing lower by over 0.02 eV. No other reconstruction was tried, whatever the real face does.", "method": {"r²SCAN+rVV10": "Plane-wave PAW in the DFT code, with a cutoff of 570 eV (the middle of a smooth one), 3 × 3 k-points centred on Γ, Gaussian smearing of 0.15 eV extrapolated to zero, and a dipole correction. Sites and saddles were run without spin, unless a test of each found a lower magnetic state. Each site and saddle is converged to 0.03 eV/Å on DFT's own forces, and each saddle's DFT curvature along its path is negative or nearly zero, unless a doubt says otherwise. Forces had an SCF tolerance of 1e-6 eV an atom, which is looser than the default. Each energy had the default, and the program's search for lower electronic states.", "PBEsol": "Converged in the same way at its own lattice constant (+0.1%), with a cutoff of 510 eV. Its points began at r²SCAN+rVV10's, and it had no search of its own for other sites or paths.", "RPBE": "Converged in the same way at its own lattice constant (+3.2%), with a cutoff of 510 eV. Its points began at r²SCAN+rVV10's, and it had no search of its own for other sites or paths.", "search": "The learned potential PET-MAD-S v1.6.0 and then PET-OMAD-S v1.0.0, corrected to this case's 12 r²SCAN+rVV10 points, proposed the structures. From 6 unlike places it found 2 sites and traced 2 paths between sites. Exchange with the surface's atoms isn't covered. Every energy here is DFT's, but which sites a saddle joins, and the stability of each point in other directions, rest on that corrected potential.", "left_out": "The energies have no zero-point or thermal part, and no spin–orbit coupling. The cell is neutral, and the surface has no defects but those named."}, "known_errors": ["Against 87 measured barriers on flat faces, mostly of metals, r²SCAN+rVV10's median error is 26% (0.08 eV), more often too high than too low, which misses our mark of 20%. Between cases that share an adatom or a substrate and differ by over 0.1 eV, it has the right order in 169 of 186 pairs, with a mean error of 47% of the mean difference. The measurements have errors too, and those of different laboratories sometimes differ severalfold. On the 67 that all three have, the median errors are 25% in r²SCAN+rVV10, 26% in PBEsol and 19% in RPBE.", "Against 26 measured adsorption energies of metal atoms, nearly all on metals, r²SCAN+rVV10's median error is 26% (0.53 eV; always guessing the measured median gives 15%), and it binds too strongly in 21. That misses our mark of 10%.", "A harder search from other starts, begun on another potential, was made for 24 random cases of this sort. It changed none of 31 barriers by over 0.03 eV, and 2 more had a value in only one of the searches. Rearranged structures are only met by chance, and it met one over 0.1 eV below the usual search's lowest in 1 of those cases. In one its lowest site was 1.6 eV (20%) higher.", "In 15 random cases on flat metals, two more layers with a finer k-mesh and more vacuum changed barriers by a mean of 0.01 eV (2% of their mean size) and at most 0.03 eV, and adsorption energies by a mean of 0.04 eV (1% or less of their mean size) and at most 0.14 eV. In 1 case the larger cell gave no barrier. In one more the two cells' lowest sites were unlike structures, 2.8 eV apart.", "In 11 random cases on flat metals, a wider cell changed barriers by a mean of 0.01 eV (3% of their mean size) and at most 0.07 eV, and adsorption energies by a mean of 0.04 eV (1% of their mean size) and at most 0.11 eV. In one more the two cells' lowest sites were unlike structures, 1.1 eV apart."], "meanings": "An adsorption energy is from the clean slab and the free atom, and is negative where the atom binds. A barrier for hopping is the highest saddle on the lowest route that was found from the adatom's lowest site to a copy of it, less that site's energy. A structure counts as rearranged, and not as a site, if an atom of the slab has left its place, or if the adatom lies over 2 Å below where it would touch the slab from above (by covalent radii).", "energies_eV": {"barrier for hopping, in the easiest direction": {"r²SCAN+rVV10": 0.727, "PBEsol": 0.645, "RPBE": 0.622}, "adsorption energy": {"r²SCAN+rVV10": -5.064, "PBEsol": -5.503, "RPBE": -4.737}}, "agreement_between_methods": ["The barrier for hopping spans 0.105 eV among these 3 methods, or 16% of their mean size.", "The adsorption energy spans 0.766 eV among these 3 methods, or 15% of their mean size.", "They agree on the sign of each energy that more than one of them gives."], "rates_per_second": {"about": "At 25, 100, 250 and 400 °C, for crossing one copy of that saddle from the site that its barrier counts from, by transition-state theory with no tunnelling or recrossing. Every method takes r²SCAN+rVV10's prefactors, which treat the adatom alone, on a held slab, as a quantum harmonic oscillator. The prefactors haven't been checked against measurements, and an error of 0.1 eV in a barrier changes a rate 49-fold at 25 °C and 5.6-fold at 400 °C.", "hopping, in the easiest direction": {"prefactor": "1.3e13, 1.2e13, 1.2e13, 1.2e13 (from vibrations of 10.5, 14.8 and 14.8 THz at the site, and 11.1 and 18.1 THz across the saddle)", "r²SCAN+rVV10": "6.6e0, 1.9e3, 1.2e6, 4.2e7", "PBEsol": "1.6e2, 2.4e4, 7.3e6, 1.7e8", "RPBE": "3.9e2, 4.9e4, 1.2e7, 2.6e8", "fastest_over_slowest": "60, 26, 10, 6.1"}}, "routes_in_r²SCAN+rVV10": {"barrier for hopping, in the easiest direction": "Routes of this height span the whole plane. On the corrected potential one of them has 2 moves, of 1.5 and 1.5 Å, and advances by (1.3, -2.2) Å."}, "sites_and_saddles_in_r²SCAN+rVV10": {"lowest site": {"place": "an hcp hollow (above an atom of the second layer)", "nearest_neighbours_A": "3 Zn at 1.88", "height_over_the_clean_slab's_outermost_atom_A": 1.15, "most_displaced_atom_of_the_slab": "Zn, by 0.45 Å", "adatom's_Bader_charge_e": -1.21, "adatom's_Hirshfeld_moment_muB": 0.0, "change_in_the_work_function_eV": 0.19, "atoms_around_the_adatom_A": "O 0.00 0.00 0.00; Zn 1.49 -0.86 -0.77; Zn 0.00 1.72 -0.77; Zn -1.49 -0.86 -0.77; Zn 2.63 1.52 -1.27; Zn 0.00 -3.04 -1.27; Zn -2.63 1.52 -1.28; Zn 0.00 0.00 -3.67; Zn 1.32 3.77 -1.19; Zn -1.32 3.77 -1.19; Zn 3.92 -0.74 -1.19; Zn 2.60 -3.03 -1.19; Zn -3.92 -0.74 -1.19; Zn -2.60 -3.03 -1.19"}, "saddle of the hop": {"energy_over_the_lowest_site_eV": 0.727, "place": "a bridge", "nearest_neighbours_A": "1 Zn at 1.84, 1 Zn at 1.85", "height_over_the_clean_slab's_outermost_atom_A": 1.18, "most_displaced_atom_of_the_slab": "Zn, by 0.49 Å", "adatom's_Bader_charge_e": -1.19, "adatom's_Hirshfeld_moment_muB": 0.0, "change_in_the_work_function_eV": 0.3, "adatom's_rough_share_of_the_motion_along_the_path": 0.82, "atoms_around_the_adatom_A": "O 0.00 0.00 0.00; Zn -1.65 0.03 -0.83; Zn 1.60 0.03 -0.93; Zn -0.01 -2.12 -1.03; Zn -0.01 2.23 -1.11; Zn 2.62 -2.27 -1.26; Zn -0.01 0.74 -3.62; Zn -2.63 -2.27 -1.26; Zn 2.62 2.30 -1.28; Zn -2.64 2.30 -1.28; Zn 1.26 -1.48 -3.48; Zn -1.28 -1.48 -3.49; Zn 3.96 0.01 -1.25; Zn -3.98 0.01 -1.27"}, "other site 1": {"energy_over_the_lowest_site_eV": 0.223, "place": "an fcc hollow (above no atom of the second layer)", "nearest_neighbours_A": "3 Zn at 1.90", "height_over_the_clean_slab's_outermost_atom_A": 1.32, "most_displaced_atom_of_the_slab": "Zn, by 0.45 Å", "adatom's_Bader_charge_e": -1.2, "adatom's_Hirshfeld_moment_muB": 0.0, "change_in_the_work_function_eV": 0.29, "atoms_around_the_adatom_A": "O 0.00 0.00 0.00; Zn 1.45 0.84 -0.90; Zn -1.44 0.83 -0.91; Zn 0.00 -1.67 -0.91; Zn 2.63 -1.52 -1.44; Zn 0.00 3.04 -1.44; Zn -2.63 -1.52 -1.44; Zn -1.27 -0.73 -3.61; Zn 1.27 -0.73 -3.62; Zn 0.00 1.47 -3.62; Zn 3.90 0.74 -1.37; Zn 1.31 -3.75 -1.37; Zn 2.59 3.01 -1.37; Zn -1.31 -3.75 -1.37"}}, "clean_surface": {"work_function_eV": {"r²SCAN+rVV10": 3.97, "PBEsol": 3.94, "RPBE": 3.68}, "top_layer's_d_band_centre_from_the_Fermi_level_eV": {"r²SCAN+rVV10": {"Zn": -7.55}}}, "free_atom": {"moment_muB": {"r²SCAN+rVV10": 2.0, "PBEsol": 2.0, "RPBE": 2.0}}, "run_times": ["r²SCAN+rVV10 relaxation of a bulk metal in the DFT code (2 atoms): 10 s on 8 vCPUs (AMD EPYC).", "r²SCAN+rVV10 relaxation of a clean slab (64 atoms): 138 s on 16 vCPUs (AMD EPYC).", "search for sites and paths on the learned potential PET-MAD-S v1.6.0 (65 atoms): 100 s on 8 vCPUs (Intel Xeon).", "r²SCAN+rVV10 single points that steer the search in the DFT code, 3 runs (65 atoms): 9 to 18 s each on one H100.", "search for sites and paths on the learned potential PET-OMAD-S v1.0.0, corrected to the DFT points so far, 4 runs (65 atoms): 63 to 124 s each on 8 vCPUs (AMD EPYC).", "r²SCAN+rVV10 points that settle a minimum, and its search for lower states, in the DFT code, 2 runs (65 atoms): 29 to 38 s each on one H100.", "r²SCAN+rVV10 points that settle a saddle, and its search for lower states, in the DFT code (65 atoms): 34 s on one H100.", "r²SCAN+rVV10 single point of a clean slab, with the search for lower states, in the DFT code (64 atoms): 18 s on one H100.", "r²SCAN+rVV10 states of a free atom in the DFT code (1 atoms): 51 s on 8 vCPUs (AMD EPYC).", "r²SCAN+rVV10 single points for the adatom's vibrations in the DFT code, 2 runs (65 atoms): 18 to 29 s each on one H100.", "PBEsol relaxation of a bulk metal in the DFT code (2 atoms): 8 s on 8 vCPUs (AMD EPYC).", "PBEsol relaxation of a clean slab, 2 runs (64 atoms): 14 to 156 s each on 16 vCPUs (AMD EPYC).", "PBEsol single point of a clean slab, with the search for lower states, in the DFT code (64 atoms): 13 s on one H100.", "PBEsol states of a free atom in the DFT code (1 atoms): 16 s on 8 vCPUs (AMD EPYC).", "PBEsol points that settle a minimum, and its search for lower states, in the DFT code, 2 runs (65 atoms): 19 to 32 s each on one H100.", "PBEsol points that settle a saddle, and its search for lower states, in the DFT code (65 atoms): 23 s on one H100.", "RPBE relaxation of a bulk metal in the DFT code (2 atoms): 8 s on 8 vCPUs (AMD EPYC).", "RPBE relaxation of a clean slab, 2 runs (64 atoms): 20 to 102 s each on 16 vCPUs (AMD EPYC, Intel Xeon).", "RPBE single point of a clean slab, with the search for lower states, in the DFT code (64 atoms): 16 s on one H100.", "RPBE states of a free atom in the DFT code (1 atoms): 16 s on 8 vCPUs (AMD EPYC).", "RPBE points that settle a minimum, and its search for lower states, in the DFT code, 2 runs (65 atoms): 25 to 39 s each on one H100.", "RPBE points that settle a saddle, and its search for lower states, in the DFT code (65 atoms): 41 s on one H100."]}